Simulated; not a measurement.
{"formula": "SrV2As2", "space_group": "I4/mmm", "property": "orbital make-up of the electronic states", "method": {"name": "r²SCAN, with Löwdin's projections of the states", "program": "our DFT code", "known_error": "In our tests on 61 crystals, our DFT code and VASP agreed within 0.05 eV on a centre and 1 point on a share nine times in ten, but another choice of orbitals often changes a share by 10 to 60% of itself, and typically moves a centre by 0.1 eV, or by 0.3 for an early metal's d and 0.7 for a metal's p."}, "notes": ["Our DFT code projects the states on free atoms' orbitals, made orthogonal by Löwdin's method, and our own script averages over energy, so counts and shares are approximate.", "A shell's centre is the mean energy of the middle 80% of its filled states, over all its element's atoms, and its marks are the means around their 10% and 90% points. Its count includes its share of the bonds, so a formally empty shell has one too.", "Energies are from the Fermi level, and states are counted down to −17 eV. A shell may have gaps between its marks, so its centre is a mean and needn't be a level. Weight in a distant band can pull a mark far out, and the centre too.", "Densities of states are of both spins, and are converged to about 5%, except beside narrow peaks and in dips. Those at the Fermi level are averaged over about 0.1 eV, so beside a steep edge they take in its tail.", "The rest of the states lies in shells that aren't named, such as most elements' outer s, or in no orbital, as between the atoms. Most metals' empty p shells aren't projected on, so their neighbours' counts and shares take in part of that weight.", "The empty d shell of Sr is projected on for the shares, and not for the counts.", "The d shell of Sr is wide enough to take in part of the neighbours' states, so its weight at the Fermi level can be too high."], "caution": "The crystal's structure or ground state is in some doubt; see the notes after the results.", "structure": {"cell": {"a": 3.933, "c": 13.322}, "sites": [["Sr", "2a", 0, 0, 0], ["V", "4d", 0, 0.5, 0.25], ["As", "4e", 0, 0, 0.368]], "relaxed_in": "r²SCAN", "starting_structure": "a calculated one from the Alexandria database"}, "values": {"filled_shells": {"V 3d": {"electrons_per_atom": 4.0, "centre_eV": -1.63, "lower_mark_eV": -4.0, "upper_mark_eV": -0.4}, "As 4s": {"electrons_per_atom": 1.7, "centre_eV": -11.23, "lower_mark_eV": -11.7, "upper_mark_eV": -8.7}, "As 4p": {"electrons_per_atom": 4.2, "centre_eV": -3.27, "lower_mark_eV": -4.7, "upper_mark_eV": -1.6}}, "states_at_the_fermi_level_per_eV_per_atom": 0.42, "mean_states_per_eV_per_atom_in_ranges_from_the_fermi_level": {"−1.5 to 0 eV": 0.76, "−0.3 to 0 eV": 0.58, "0 to 0.3 eV": 0.43, "0 to 1.5 eV": 0.56}, "shares_at_the_fermi_level_percent": {"V 3d": 74, "As 4p": 13, "Sr 4d": 6, "As 4s": 2, "the rest": 6}, "states_at_the_fermi_level_per_eV_per_atom_of_its_element": {"Sr 4d": 0.12, "V 3d": 0.78, "As 4s": 0.021, "As 4p": 0.14}}, "ground_state": {"method": "r²SCAN", "program": "our DFT code", "energy_above_hull_meV_per_atom": 21, "magnetic_order": "antiferromagnetic"}, "notes_on_the_results": {"notes": ["Within 1.5 eV of the Fermi level the density of states, per eV and atom and averaged over about 0.1 eV, is highest (1.40) at −0.85 eV. It stays above half of that from −1.28 to −0.58 eV. Within 1.5 eV of the Fermi level it is lowest (0.29) at the lower end of that range.", "The remaining notes are on the crystal's structure and ground state.", "Only some starts reach its moments, and DFT often gives such a metal moments that the real one lacks, so this one's may not be real."]}, "run_times": {"this_property": ["Our DFT code, r²SCAN single point with density of states, 2 runs (10 atoms, 243 k-points, 1,445-point k-mesh for the density of states, spin-polarised): 14 to 19 s each on 16 vCPUs (AMD EPYC).", "Of these, the runs added for the analysis of the shells (methods run: r²SCAN) used 3.7 vCPU-minutes.", "Of these, the runs added for the analysis of the Fermi level (methods run: r²SCAN) used 5.1 vCPU-minutes.", "A calculation may also rest on runs that weren't added for it."]}}